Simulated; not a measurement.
{"formula": "NbSiAs", "space_group": "P4/nmm", "property": "plasma frequency and Fermi velocity", "method": {"name": "r²SCAN", "program": "The DFT code and BoltzTraP2 26.3.1", "known_error": "In our tests on 28 metals, its plasma frequencies missed the measured ones by 13% in the median and were mostly too high, most of all in the magnets Fe and FeSn, at 1.7 and 2.6 times the measured."}, "notes": ["BoltzTraP2 interpolated the bands from 1260 irreducible k-points. The sums over the Fermi surface are at 300 K, without spin–orbit coupling. The plasma frequency is Drude's, unscreened. All electrons are taken to have one mean free path λ, which isn't calculated. Correlations that make electrons heavier are left out."], "structure": {"origin_choice": 2, "cell": {"a": 3.504, "c": 7.916}, "sites": [["Nb", "2c", 0.25, 0.25, 0.2544], ["Si", "2a", 0.75, 0.25, 0], ["As", "2c", 0.25, 0.25, 0.6131]], "relaxed_in": "r²SCAN", "starting_structure": "a measured one from the Crystallography Open Database"}, "values": {"plasma_frequency_eV": 2.13, "rms_fermi_velocity_1e5_m_per_s": 4.13, "resistivity_times_mean_free_path_1e-16_ohm_m2": 49.5, "lowest_plasma_frequency_eV": 1.99, "highest_plasma_frequency_eV": 2.19, "resistivity_times_mean_free_path_along_best_axis_1e-16_ohm_m2": 46.2, "resistivity_times_mean_free_path_along_worst_axis_1e-16_ohm_m2": 57.7}, "ground_state": {"method": "r²SCAN", "program": "dft", "energy_above_hull_meV_per_atom": 0, "magnetic_order": "none"}, "notes_on_the_results": {"notes": ["The plasma frequency is 2.19 eV in the ab plane and 1.99 along c, with a root mean square of 2.13.", "The resistivity times λ is 46.2 × 10⁻¹⁶ Ω m² in the ab plane and 57.7 along c, with a harmonic mean of 49.5."]}, "run_times": {"this_property": ["r²SCAN single point with band energies, 5 runs (6 atoms, 432 k-points): from 8 s (bands at 84 k-points) to 20 s (bands at 320 k-points) on 4 vCPUs, summing to 63 s.", "r²SCAN single point with band energies, 2 runs (6 atoms, 432 k-points): 6 s (bands at 476 k-points) and 18 s (bands at 1,260 k-points) on 16 vCPUs (AMD EPYC).", "BoltzTraP2, band interpolation and Boltzmann transport, 4 runs (6 atoms, 5 bands): from 3 s (84 irreducible k-points) to 13 s (1,260 irreducible k-points) on 4 vCPUs (Intel Xeon), summing to 24 s.", "Together these used 12 vCPU-minutes."]}}